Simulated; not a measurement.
{"what": "The passage of one Ta atom through monolayer h-BN with a six-atom hole (one ring).", "series": ["Metals through monolayer h-BN with a six-atom hole (one ring) (the metal changes)", "Ta through openings in monolayer h-BN (the opening changes)", "Ta through sheets with a six-atom hole (one ring) (the sheet changes)"], "method": "Plane-wave PAW DFT in our DFT code, with a smooth cutoff about 510 eV, Gaussian smearing of 0.01 eV, a dipole correction and a search for lower electronic states at each minimum and top. Structures, and every value that names no other method, are from r²SCAN+rVV10 on Γ alone, at its own lattice constant. The values of HSE06+rVV10, rev-vdW-DF2, RPBE are single points at those structures, and not their own minima or saddles. HSE06's rVV10 has our DFT code's own fitted damping. RPBE has no dispersion. The periodic cell is neutral, with one guest, and the sheet free-standing, with no substrate, metal film or field. Energies are static, with no zero-point or thermal terms, and with collinear spin and no spin–orbit coupling.", "search": "The learned potential PET-MAD-S 1.6 proposed the structures: it dropped the atom on up to ten spots of each face (or of one, where they're alike) and put it at 16 random places in the sheet, all within 3.5 Å of the defect's middle. The minima and tops given here were then relaxed in r²SCAN+rVV10, with every atom free and the cell fixed, the tops by a climbing elastic band. The atom was also dropped into the widest channel in r²SCAN+rVV10 itself. The path is the lowest over all those hops, which may be joined through copies by symmetry. Hops that looked far lower than the highest weren't climbed. No path was tried on which the atom stays behind in place of one of the sheet's, so a lower route may exist.", "lab_check": "The barriers are unchecked, as we found no measured one for a metal's passage through a known opening. Against related measurements, mostly on supported sheets or bulk crystals, r²SCAN+rVV10 missed two of our marks. Taking a top under the free atom's energy plus 0.3 eV as passable, it gave 4 of 5 reported outcomes (3 of them inferred with DFT's help), but not the only one that was blocked, Au at bilayer silica. For K on graphene it gave a binding 46% (0.46 eV) stronger, and a height just over 7% lower, than those on graphite, against marks of 25% and 7%. It met our marks on 6 bond lengths in graphene's holes (1.2% off on average; 4 are EXAFS fits of N-doped carbon powders) and on adatoms' sites and magnetism (5 of 6 right, but not Co's site).", "known_errors": "The search can miss a lower path or minimum. A second one, with other random starts and twice the effort, moved 5 of 58 random cases' barriers by over 0.1 eV: one down by 0.4 eV (53%), and four up by 8 to 14%. Another learned potential led DFT to a barrier over 0.1 eV lower in 2 of 27 (by 4 to 5%), and to such a deeper minimum in 1 of 28 (by 7% of its binding). Cells about twice as large moved 10 barriers by 0.05 eV on average (1.5% of their mean, but 45% of the smallest), and their binding energies by up to 7%, though the cases that depend most on the k-mesh weren't among them. In 4 cases VASP, on the same structures, differed by up to 0.02 eV in the barrier (at most 8%) and up to 0.13 eV in the binding energy (29% of that one).", "definitions": "A minimum counts if the guest has pulled none of the sheet's atoms from its place and lies within 4.3 Å of the defect's axis, or else only where no other was found. A landing is the lowest such one that an atom dropped from that side relaxed into, which can lie within the sheet, or at which the proposed paths stopped at over 0.5 Å from the middle on that side, if the way from there has the same top. A barrier is the path's top over that landing, so it leaves out the energy to get away again afterwards. The binding energy is the free atom's and the empty sheet's, less that of the deepest minimum that counts, which needn't lie on the path. A height is over the sheet's middle plane, as that lies about the atom. The solid metal is bcc Ta.", "empty_sheet": {"cell": "B33N33", "unstrained_lattice_constant_A": 2.499, "faces_are_alike": true, "widest_straight_channel_radius_to_the_nuclei_A": 2.84, "buckling_A": 0.01, "cell_moment_muB": {"r²SCAN+rVV10": 0.0, "HSE06+rVV10": 0.0, "rev-vdW-DF2": 0.0, "RPBE": 0.0}, "highest_filled_and_lowest_empty_level_from_the_upper_vacuum_eV": {"r²SCAN+rVV10": [-5.41, -2.42], "HSE06+rVV10": [-6.14, -2.23]}, "about": "This is the lowest form that was found from starts near the plain cut. One whose atoms have hopped to other sites could be lower.", "largest_move_as_the_opening_relaxed_A": 0.33}, "free_atom_moment_muB": {"r²SCAN+rVV10": 3.0, "HSE06+rVV10": 3.0, "rev-vdW-DF2": 3.0, "RPBE": 3.0}, "outcome": "From above the atom relaxes as far as it does from below, so no barrier was found on the way in. What holds it back is the depth of its minimum. In r²SCAN+rVV10 the opening holds the atom 7.4 eV more tightly than the perfect sheet does, so getting away costs more than passing.", "energies": {"barrier_from_above_eV": {"r²SCAN+rVV10": 0.0}, "binding_energy_eV": {"r²SCAN+rVV10": 8.17, "HSE06+rVV10": 8.03, "rev-vdW-DF2": 8.03, "RPBE": 7.5}, "deepest_minimum_over_the_solid_metal_eV": {"r²SCAN+rVV10": 0.13}, "deepest_minimum_over_an_adatom_on_the_perfect_sheet_eV": {"r²SCAN+rVV10": -7.37, "HSE06+rVV10": -7.35, "rev-vdW-DF2": -7.37, "RPBE": -7.4}}, "agreement": {"binding_energy": "The 4 functionals span 0.67 eV (8% of r²SCAN+rVV10's value), and agree on the sign."}, "landing_from_above": {"height_A": -0.0, "nearest_neighbours_A": {"N": [2.04], "B": [2.31]}, "guest_hirshfeld_moment_muB": 2.12, "guest_bader_charge_e": 1.31, "largest_move_of_a_sheet_atom_A": 0.35, "cell_moment_muB": {"r²SCAN+rVV10": 3.0, "HSE06+rVV10": 3.0, "rev-vdW-DF2": 3.0, "RPBE": 3.0}, "highest_filled_and_lowest_empty_level_from_the_upper_vacuum_eV": {"r²SCAN+rVV10": [-4.67, -3.25], "HSE06+rVV10": [-5.24, -3.2]}}, "structures": {"about": "Cartesian positions in Å, from r²SCAN+rVV10, of the guest and of 24 of the sheet's atoms about its way.", "cell": [[14.996, 0.0, 0.0], [-7.498, 12.987, 0.0], [0.0, 0.0, 14.0]], "empty": ["B -1.15 3.59 0.00", "N 0.00 2.84 0.00", "N -1.25 5.06 0.00", "B 2.54 -2.80 0.00", "N 2.46 -1.42 0.00", "B 2.79 1.61 0.00", "N 3.77 0.70 0.00", "B 1.15 3.59 0.00", "N 2.49 2.91 0.01", "B 3.69 -0.80 0.00", "N -3.76 -3.61 0.00", "N -5.00 -1.45 0.00", "B -5.03 1.44 0.00", "N -3.77 0.70 0.00", "B -1.27 -5.08 0.00", "B -2.54 -2.80 0.00", "N -1.28 -3.61 0.00", "B -3.69 -0.80 0.00", "N -2.46 -1.42 0.00", "B -2.79 1.61 0.00", "B -3.77 3.64 -0.01", "N -2.49 2.91 -0.01", "B 0.00 -3.22 0.00", "N 1.28 -3.61 0.00"], "landing_from_above": ["Ta -0.79 -0.14 0.00", "B -1.21 3.51 0.00", "N 0.00 2.74 0.00", "N -1.25 5.00 0.00", "B 2.48 -2.80 0.00", "N 2.43 -1.39 0.00", "B 2.82 1.61 0.00", "N 3.78 0.70 0.00", "B 1.15 3.55 0.00", "N 2.49 2.91 0.00", "B 3.69 -0.79 0.00", "N -3.74 -3.58 0.00", "N -4.99 -1.44 0.00", "B -5.02 1.45 0.00", "N -3.79 0.73 0.00", "B -1.25 -5.04 0.00", "B -2.49 -2.83 0.00", "N -1.26 -3.59 0.00", "B -3.75 -0.70 0.00", "N -2.43 -1.36 0.00", "B -2.51 1.39 0.00", "B -3.74 3.59 0.00", "N -2.50 2.84 0.00", "B -0.01 -2.92 0.00", "N 1.23 -3.58 0.00"]}, "run_times": ["relaxation with r²SCAN+rVV10 in our DFT code (2 atoms): 4 s on 8 vCPUs (AMD EPYC).", "starting structures, relaxed by the learned potential PET-MAD-S 1.6 (66 atoms): 75 s on 4 vCPUs (AMD EPYC).", "r²SCAN+rVV10 relaxations in our DFT code, with searches for lower electronic states, 22 runs (66 to 67 atoms): 25 to 768 s each on 16 vCPUs (AMD EPYC, AMD EPYC 9755, Intel Xeon).", "a search for resting places and paths, by the learned potential PET-MAD-S 1.6 (67 atoms): 125 s on 8 vCPUs (AMD EPYC).", "single points in our DFT code, with searches for lower electronic states, by r²SCAN+rVV10, rev-vdW-DF2, RPBE, 3 runs (1 to 67 atoms): 45 to 261 s each on 16 vCPUs (AMD EPYC, Intel Xeon).", "HSE06+rVV10 single point in our DFT code, started from r²SCAN+rVV10's, with searches for lower electronic states (67 atoms): 756 s on 16 vCPUs (Intel Xeon).", "HSE06+rVV10 single point in our DFT code, started from r²SCAN+rVV10's, with searches for lower electronic states, 2 runs (1 to 66 atoms): 21 s each on one H200.", "r²SCAN+rVV10 relaxation of the solid metal in our DFT code (1 atoms): 22 s on 8 vCPUs (AMD EPYC)."]}